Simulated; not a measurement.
{"formula": "CoPt3Bi8", "space_group": "P2/m", "property": "optical response and colour of a metal", "method": {"name": "r²SCAN+rVV10", "program": "dft", "known_error": "In our tests on 21 metals, its reflectance near 633 nm missed the measured one by 4 percentage points in the median, but by 19 to 28 in copper, TiN and AuAl₂, and in an earlier test by 38 in VN."}, "notes": ["The spectrum is that of independent particles, without local fields or spin–orbit coupling. The free electrons' damping isn't calculated, but taken as 0.1 eV. The transitions between bands are smeared by 0.1 eV, and their lifetimes, which would smooth peaks and dips, are left out.", "A reflectance is a flat surface's at normal incidence, and the colour is that of its mirror reflection in daylight. They and ε are means over polarisations. The film is free-standing and has that mean ε, and the sunlight is AM1.5G. The sphere is far smaller than the wavelength, and a value for a range is a mean over photon energy.", "The lowest plasmon is taken as the first energy at which ε₁ rises through zero with an ε₂ under 2, or under 5 if that zero is sharp. The strongest peak of energy loss can lie far higher. Over 8 eV ε₁ often grazes zero, so the plasmon can be many eV wide, and another zero could have counted. Its energy hasn't been tested against measurement.", "The remaining notes are on the crystal's structure and ground state.", "r²SCAN puts the magnetic metals Cr, Fe and Co too low in energy beside many of their compounds, so one that has been made can seem unstable, most of all where that element is among its competing phases."], "structure": {"cell": {"a": 5.605, "b": 4.049, "c": 13.453, "beta": 90.16}, "sites": [["Co", "1a", 0, 0, 0], ["Pt", "1c", 0, 0, 0.5], ["Pt", "2n", 0.4996, 0.5, 0.7547], ["Bi", "2m", 0.2071, 0, 0.686], ["Bi", "2m", 0.2126, 0, 0.1698], ["Bi", "2n", 0.2691, 0.5, 0.9371], ["Bi", "2n", 0.2884, 0.5, 0.4294]], "relaxed_in": "r²SCAN+rVV10", "starting_structure": "a calculated one, made by putting other elements into a structure from the Materials Project or the Crystallography Open Database and relaxing it with the learned potential PET-OMat"}, "values": {"unscreened_plasma_energy_of_free_electrons_eV": 3.91, "least_unscreened_plasma_energy_over_polarisations_eV": 3.33, "polarisation_of_plasmon_and_onset": "in the direction in which the crystal conducts best", "lowest_plasmon_eV": 15.85, "interband_onset_eV": null, "reflectance_percent": {"450 nm": 63, "550 nm": 61, "633 nm": 60, "650 nm": 60}, "permittivity_at_633_nm": {"ε1": 2.1, "ε2": 32}, "interband_ε2": {"0.5 eV": 41, "0.75 eV": 41, "1 eV": 36, "1.25 eV": 35, "1.5 eV": 35, "2 eV": 32, "3 eV": 17, "5 eV": 6.4}, "colour_CIELAB": {"L*": 83, "a*": -1, "b*": -2, "C*": 2}, "sunlight_absorbed_by_an_opaque_piece_percent": 38, "daylight_through_a_10_nm_film_percent": 14, "width_of_hyperbolic_range_eV": 0.0, "absorption_of_a_small_sphere_in_water_um2_per_um3": {"400 to 700 nm": 11, "700 to 1350 nm": 3.8}, "mean_interband_ε2_from_800_to_2500_nm": 37}, "ground_state": {"method": "r²SCAN+rVV10", "program": "dft", "energy_above_hull_meV_per_atom": 50, "magnetic_order": "none"}, "notes_on_the_results": {"notes": ["The free electrons' plasma energy is 3.91 eV (4.4 along b, 3.9 at 16° from a and 3.3 at 16° from c). The plasmon is given for light polarised in the direction in which the crystal conducts best. That polarisation's ε₁ first rises through zero at 0.74 eV, but with an ε₂ of 31 that is too damped to count as a plasmon. The lowest zero that is sharp, or has little loss, is the plasmon at 15.85 eV.", "For light polarised in the direction in which the crystal conducts best, the ε₂ of the transitions between bands is already over 1 at 0.3 eV, the lowest energy that is looked at, so no onset is given. A clear window, in which it stays under 1 just above the plasmon, is looked for only where the plasmon lies under 5 eV.", "At 633 nm, by axis, ε is −1.3 + 27i along b, 1.4 + 31i at 34° from c and 6.1 + 38i at 34° from a. Depending on the polarisation, the reflectance runs from 59 to 62%, a contrast of 3 points.", "The absorption of a small sphere of it in water has no strong, clear peak between 0.5 and 5 eV, but rises to 84 μm² per μm³ by 5 eV. The sphere's plasmon needs ε₁ near −3.5 and a small ε₂.", "From 1.59 eV to 2.24 eV, ε₁ is negative for one polarisation and positive for another, and that is the widest of several such stretches. But to count as hyperbolic it has to be larger in size than ε₂ in both, and no such range is 0.05 eV wide. Within that stretch it comes nearest at 2.11 eV, where ε is −2.9 + 36i at 16° from c and 2.4 + 31i at 16° from a."]}, "run_times": {"this_property": ["r²SCAN+rVV10 single point with independent-particle optics (12 atoms, 192 k-points, 203 bands, k·p interpolation between the k-points): 63 s on 16 vCPUs (AMD EPYC)."]}}